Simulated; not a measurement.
{"formula": "InPO4", "space_group": "C222_1", "property": "electric field gradients and quadrupole couplings", "method": {"name": "r²SCAN", "program": "dft", "known_error": "In our tests on 74 crystals, 83 quadrupole couplings of various elements lay typically 10% from the measured ones, and within 25% four times in five, though small ones can be far off."}, "notes": ["The gradients are for atoms at rest. Vzz is the tensor's principal value of largest size. A coupling is the size of eQVzz/h, for the isotope's tabulated quadrupole moment Q (Stone, IAEA, INDC(NDS)-0833, 2021). A site's number counts its element's sites in the structure's order.", "Spin–orbit coupling is left out, which can move the gradients at and beside In. In our tests it moved some heavy elements' by next to nothing, and Bi's in Bi₂Se₃ by over half.", "The remaining notes are on the crystal's structure and ground state.", "The gap in r²SCAN is typically 20 to 30% too narrow, by our tests."], "caution": "The crystal's structure or ground state is in some doubt; see the notes after the results.", "values": {"sites": {"In": {"Vzz_1e21_V_per_m2": 20.0, "asymmetry": 0.49, "Vzz_axis": "at 73° to its shortest bond (to O)", "isotope": "115In", "quadrupole_coupling_size_MHz": 374, "highest_NQR_line_MHz": 61.0}, "P": {"Vzz_1e21_V_per_m2": -0.8, "asymmetry": 0.14}, "O1": {"Vzz_1e21_V_per_m2": 9.14, "asymmetry": 0.8, "isotope": "17O", "quadrupole_coupling_size_MHz": 5.66, "highest_NQR_line_MHz": 1.55}, "O2": {"Vzz_1e21_V_per_m2": 9.78, "asymmetry": 0.54, "isotope": "17O", "quadrupole_coupling_size_MHz": 6.05, "highest_NQR_line_MHz": 1.73}}}, "structure": {"cell": {"a": 5.564, "b": 7.625, "c": 7.607}, "sites": [["In", "4b", 0, 0.1984, 0.25], ["P", "4a", 0.3915, 0, 0], ["O", "8c", -0.0474, 0.3337, 0.4826], ["O", "8c", 0.2386, 0.0064, 0.169]], "relaxed_in": "r²SCAN", "starting_structure": "a calculated one from the Alexandria database"}, "ground_state": {"method": "r²SCAN", "program": "dft", "energy_above_hull_meV_per_atom": 113, "magnetic_order": "none"}, "notes_on_the_results": {"notes": ["By Löwdin's projections, In's p orbital along the axis of Vzz holds 0.29 electrons, and the two across it 0.36 each on average. These counts move charge from anions to cations, so they compare only between sites with like neighbours, and to about 0.03 electron. In our tests an imbalance of under 0.2 electron followed the gradient poorly.", "The remaining notes are on the crystal's structure and ground state.", "The crystal's relaxation moved far from the starting structure.", "The crystal lies 113 meV per atom above another structure of this formula, a measured one (COD 2310636) in space group Cmcm."]}, "run_times": {"this_property": ["r²SCAN single point with electric field gradients (12 atoms, 240 k-points): 18 s on 4 vCPUs (Intel Xeon).", "r²SCAN single point (12 atoms, 240 k-points): 39 s on 4 vCPUs (Intel Xeon).", "Together these used 3.8 vCPU-minutes."]}}